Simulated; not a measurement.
{"formula": "Ba2MgGe2O7", "space_group": "P-42_1m", "property": "surface energy and band edges", "of": {"face": "(1 0 0)", "termination": "O, with Ba at 1.27 Å beneath it as cut"}, "method": {"name": "r²SCAN on a slab, with HSE06 for the band edges that are marked so", "program": "dft", "known_error": "In our tests on ten faces, ionisation energies were on average 0.4 eV off in HSE06 and 0.8 in r²SCAN, and up to 1.1 and 1.7 too low (MgO), and seven faces' affinities 0.3 and 0.4 eV off on average, and up to 0.9 and 1.2; the surface energy is untested."}, "notes": ["The band edges are the crystal's own, and leave out the face's states in the gap.", "The cut isn't flat, but goes round some atoms.", "The cut breaks 12.9 Ba–O (2.68 to 2.74 Å) and 4.3 Mg–O (1.97 Å) bonds per nm², for the two new faces together.", "The slab is bare and stoichiometric. A learned potential (PET-OMat) chose its cut and starting positions, from which r²SCAN relaxed it, with its middle held. A reconstruction may have been missed.", "The remaining notes are on the crystal's structure and ground state.", "The gap in r²SCAN is typically 20 to 30% too narrow, by our tests."], "caution": "Some of these results are doubtful; see the notes after them.", "structure": {"cell": {"a": 8.388, "c": 5.562}, "sites": [["Ba", "4e", 0.1651, 0.6651, 0.4911], ["Mg", "2a", 0, 0, 0], ["Ge", "4e", 0.3589, 0.8589, 0.0421], ["O", "2c", 0, 0.5, 0.8394], ["O", "4e", 0.3612, 0.8612, 0.7315], ["O", "8f", 0.0792, 0.1829, 0.8142]], "relaxed_in": "r²SCAN", "starting_structure": "a calculated one from the Materials Project", "slab": {"atoms": 72, "thickness_A": 25.2, "surface_cell": {"a": 5.56, "b": 8.39, "gamma": 90.0}}}, "values": {"surface_energy_J_per_m2": 1.15, "ionisation_energy_eV": 7.05, "electron_affinity_eV": 2.65, "ionisation_energy_hse06_eV": 7.87, "electron_affinity_hse06_eV": 2.35, "gap_at_face_eV": 3.36, "filled_surface_states_above_valence_top_eV": 1.04, "tensile_surface_stress_averaged_over_directions_N_per_m": 0.3, "outer_atoms_move_out_from_slab_middle_A": {"O": -0.1}}, "ground_state": {"method": "r²SCAN", "program": "dft", "energy_above_hull_meV_per_atom": 0, "magnetic_order": "none"}, "notes_on_the_results": {"notes": ["Another cut of this face, which the learned potential puts about as low or lower, wasn't calculated to the end or failed a check."]}, "run_times": {"this_property": ["The learned potential PET-OMat, first guess at the structure, which DFT may not use (24 atoms): 8 s on 4 vCPUs (Intel Xeon).", "The learned potential PET-OMat, screening and relaxations of candidate slabs, 3 runs (at most 128 atoms): from 2.1 min (1 face) to 16 min (13 faces) on 16 vCPUs (AMD EPYC), summing to 23 min.", "r²SCAN relaxation in a fixed cell, 7 runs (cell with vacuum): from 21 s (48 atoms, 4 k-points, 5 steps) to 2.2 min (96 atoms, 4 k-points, 12 steps) on 16 vCPUs (AMD EPYC), summing to 7.9 min.", "r²SCAN single point, 8 runs (cell with vacuum): from 20 s (48 atoms, 6 k-points) to 90 s (96 atoms, 6 k-points) on 16 vCPUs (AMD EPYC), summing to 6.4 min.", "r²SCAN single point, 6 runs: from 26 s (24 atoms, 36 k-points) to 57 s (48 atoms, 9 k-points, cell with vacuum) on 4 vCPUs (AMD EPYC), summing to 4.3 min.", "r²SCAN single point with band energies, 3 runs (cell with vacuum): from 42 s (72 atoms, 9 k-points, bands at 10 k-points) to 3.7 min (120 atoms, 6 k-points, bands at 14 k-points) on 16 vCPUs (AMD EPYC), summing to 6.3 min.", "r²SCAN single point with band energies (24 atoms, 16 k-points, bands at 1 k-point): 17 s on 4 vCPUs (AMD EPYC).", "HSE06 single point with band energies (24 atoms, 16 k-points, bands at 1 k-point): 38 s on 16 vCPUs (AMD EPYC).", "HSE06 single point (72 atoms, 4 k-points, cell with vacuum): 35 min on 32 vCPUs (AMD EPYC).", "HSE06 single point, 2 runs (48 atoms, cell with vacuum): 14 min (6 k-points) and 15 min (4 k-points) on 16 vCPUs (AMD EPYC).", "Together these used 39 vCPU-hours.", "These runs were for 4 cuts of its faces together."]}}